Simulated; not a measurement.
{"material": "amorphous Al₀.₉Hf₀.₁O₁.₅₅ on monolayer WS₂", "family": "amorphous insulators on monolayer channels", "design": {"channel": "WS2", "host": "Al", "guest": "Hf", "share": 0.1, "nitrogen": 0}, "what": "one periodic stack of amorphous Al₀.₉Hf₀.₁O₁.₅₅ and monolayer WS₂, with two interfaces", "formula": "Al46Hf5W12H8O83S24", "method": "A stack is periodic, with one perfect trigonal prismatic sheet of 12 formula units between the two faces of a film of the insulator. The film was melted and quenched alone by the learned potential PET-MAD, with every mass set to 25 u, and four hydrogens on each face, which extra anions balance (two H₂O in an oxide). Restraints kept it within 21 Å, the anions apart, and each hydrogen on an anion near its face. That potential, with D3's dispersion, laid the sheet on the film and set the stack's height. Then r²SCAN+rVV10 relaxed its atoms for up to about eight steps at Γ, and r²SCAN at one other k-point lined up the sheet and the film's middle by the potentials at their atoms. The insulator's edges are medians over 6 cells of the glass alone, which PET-MAD quenched and r²SCAN relaxed. They are from PBE0 with 1/ε∞ of exact exchange, in one snapshot of PET-MAD's zero-point and 300 K vibrations. The sheet is cut from the 2H crystal, as r²SCAN+rVV10 relaxes that. Its edges are the free sheet's in HSE06, each moved as spin–orbit coupling moves r²SCAN's. The code is our DFT code, but for the crystal, the spin–orbit shifts and the glass's ε∞, which are VASP's.", "check_against_measurements": {"summary": "This method failed its check, against 20 barriers for holes by photoemission on MoS₂ and WS₂ of one or more layers. A change of insulator was 1.31 eV off (root mean square), where 0.5 was allowed and predicting no change gives 1.28. The values were 1.0 eV off, and the worst, one each of TiO₂ and ZnO, 2.5 eV. Three changes of channel on silica were 0.95 eV off, against 0.57. Six conduction edges by internal photoemission were from 0.4 eV too low to 1.4 eV too high. These figures are from before hydrogen was tethered to the anions in the melt. The channel's gap, which the barrier for electrons subtracts, is unchecked, as are the density, the permittivity and the bonds.", "properties": {}}, "caveats": ["The barriers rest on the dipoles of the film's faces, which the potential and the assumed amount of hydrogen set, and the standard errors leave that out. The potential feels no long-range field, and nothing keeps a film unpolarised. So a stack's barriers are for the film's middle, between faces whose own can differ by 2 eV. An insulator that is grown on a sheet may meet it quite differently, and its screening of the sheet's gap isn't included.", "A stack has a gap if r²SCAN gives it over 0.3 eV at its one k-point. The others are averaged in, and the mean is unsound if they are the majority.", "By our own rule, a cell is partly crystallised if its cations' strongest Bragg peak is over half a perfect crystal's. Glassy ones have 0.15 to 0.4 of it, and some lie between.", "The hybrid's gaps of these glasses can miss those of real films by about 2 eV either way. Silica's is 9.9 eV against a measured 8.9 (Afanas'ev and Stesmans, 2000).", "The quick quench leaves defects in some films, such as molecules of water, or silicon with under four anions."], "against_photoemission": "This very pair wasn't compared. In the check's Al₂O₃ on monolayer WS₂, the barrier for holes is 0.32 eV above one group's measured value. This design may miss by another amount.", "this_stack": {"electron_barrier_ev": 2.101, "hole_barrier_ev": 2.915, "r2scan_gap_at_one_k_point_ev": 2.065}, "mean_of_all_stacks": {"electron_barrier_ev": 1.813, "hole_barrier_ev": 3.204, "percent_with_a_gap": 100.0}, "partly_crystallised": false, "strongest_bragg_peak_of_the_cations": 0.184, "closest_pair_across_without_hydrogen": {"atoms": "S–Al", "angstrom": 3.15}, "hydrogens_on_no_anion": 0, "oxygens_with_two_or_more_hydrogens": 0, "quench_ps": 13.8, "structure_from_learned_potential": {"lattice_angstrom": [[10.97, 0.0, 0.0], [-5.485, 9.5, 0.0], [0.0, 0.0, 26.909]], "sites_fractional": [["W", 0.1966, 0.6836, 0.0501], ["S", 0.8644, 0.3516, 0.9924], ["S", 0.8636, 0.3505, 0.1085], ["W", 0.3642, 0.0184, 0.0499], ["S", 0.0298, 0.6851, 0.9928], ["S", 0.0312, 0.6843, 0.1088], ["W", 0.1977, 0.1844, 0.0508], ["S", 0.8654, 0.8519, 0.9941], ["S", 0.8639, 0.8514, 0.1091], ["W", 0.3635, 0.5174, 0.0507], ["S", 0.0306, 0.1836, 0.9927], ["S", 0.0305, 0.1844, 0.1088], ["W", 0.5312, 0.8503, 0.0495], ["S", 0.1971, 0.5175, 0.9923], ["S", 0.197, 0.5185, 0.1086], ["W", 0.5306, 0.351, 0.0507], ["S", 0.1963, 0.0173, 0.9927], ["S", 0.1988, 0.0179, 0.1087], ["W", 0.6969, 0.6841, 0.051], ["S", 0.3641, 0.3511, 0.9927], ["S", 0.3642, 0.3513, 0.1088], ["W", 0.8641, 0.018, 0.0509], ["S", 0.5309, 0.6829, 0.9926], ["S", 0.5301, 0.6854, 0.1085], ["W", 0.6972, 0.1843, 0.0502], ["S", 0.3632, 0.8505, 0.9918], ["S", 0.3658, 0.8519, 0.1064], ["W", 0.8636, 0.5176, 0.0508], ["S", 0.5308, 0.185, 0.9922], ["S", 0.5301, 0.1836, 0.1083], ["W", 0.0314, 0.8514, 0.0513], ["S", 0.6975, 0.5188, 0.9929], ["S", 0.6971, 0.5179, 0.1089], ["W", 0.0307, 0.351, 0.0505], ["S", 0.6985, 0.0174, 0.9922], ["S", 0.6958, 0.0169, 0.1081], ["O", 0.6964, 0.7966, 0.3684], ["O", 0.5683, 0.7023, 0.8126], ["O", 0.3965, 0.4329, 0.7538], ["O", 0.7092, 0.7309, 0.9038], ["O", 0.3089, 0.6382, 0.6356], ["O", 0.2355, 0.6495, 0.2912], ["O", 0.6734, 0.8028, 0.527], ["Al", 0.2298, 0.6133, 0.3993], ["Al", 0.5564, 0.8193, 0.4851], ["O", 0.9688, 0.6438, 0.2454], ["Al", 0.8303, 0.2013, 0.3279], ["O", 0.6575, 0.3099, 0.3846], ["Al", 0.8194, 0.5736, 0.7723], ["Al", 0.5287, 0.2076, 0.4721], ["Al", 0.2726, 0.0945, 0.5388], ["Hf", 0.0643, 0.349, 0.7885], ["O", 0.1148, 0.7744, 0.4904], ["O", 0.4504, 0.4748, 0.6452], ["O", 0.5581, 0.383, 0.4683], ["O", 0.8755, 0.1696, 0.7824], ["Al", 0.7271, 0.8651, 0.3055], ["O", 0.0965, 0.3129, 0.4692], ["Al", 0.1957, 0.4611, 0.5049], ["O", 0.1346, 0.555, 0.5454], ["O", 0.8571, 0.2221, 0.6867], ["O", 0.4098, 0.1303, 0.4197], ["Al", 0.5004, 0.1467, 0.3546], ["O", 0.2646, 0.8114, 0.2056], ["Al", 0.4561, 0.6386, 0.6543], ["O", 0.8213, 0.0392, 0.3342], ["O", 0.0393, 0.468, 0.735], ["O", 0.9377, 0.5256, 0.6453], ["Al", 0.7739, 0.9569, 0.5636], ["Al", 0.0335, 0.9489, 0.6188], ["O", 0.8036, 0.0171, 0.6254], ["Hf", 0.4274, 0.9795, 0.6914], ["O", 0.1346, 0.85, 0.2938], ["O", 0.8285, 0.9758, 0.7223], ["O", 0.8546, 0.6181, 0.5394], ["Al", 0.537, 0.6532, 0.3895], ["Hf", 0.6883, 0.6244, 0.4888], ["O", 0.2834, 0.4445, 0.557], ["O", 0.2606, 0.5823, 0.7812], ["O", 0.3943, 0.9456, 0.3402], ["O", 0.2103, 0.2381, 0.3878], ["O", 0.4009, 0.6891, 0.3707], ["Al", 0.0643, 0.2722, 0.4029], ["Al", 0.1229, 0.8735, 0.7192], ["Hf", 0.3128, 0.2142, 0.7493], ["O", 0.5342, 0.6576, 0.4552], ["Al", 0.5999, 0.4281, 0.4037], ["O", 0.063, 0.3904, 0.8581], ["Al", 0.9656, 0.4033, 0.6768], ["O", 0.6267, 0.755, 0.6278], ["O", 0.8993, 0.1177, 0.5297], ["O", 0.6483, 0.027, 0.55], ["O", 0.0746, 0.1093, 0.6428], ["O", 0.8841, 0.9292, 0.8275], ["O", 0.7365, 0.5936, 0.4201], ["Al", 0.2219, 0.7087, 0.5061], ["O", 0.979, 0.3327, 0.289], ["O", 0.5129, 0.314, 0.7127], ["Al", 0.8072, 0.3406, 0.4226], ["Al", 0.1721, 0.4641, 0.3072], ["Al", 0.4182, 0.4119, 0.5826], ["Al", 0.4706, 0.9755, 0.5584], ["Al", 0.5865, 0.269, 0.7658], ["Hf", 0.9661, 0.7015, 0.419], ["Al", 0.1926, 0.5032, 0.5996], ["O", 0.2524, 0.6015, 0.4625], ["O", 0.5925, 0.1234, 0.742], ["Al", 0.8366, 0.4967, 0.588], ["Al", 0.2305, 0.1033, 0.4198], ["O", 0.28, 0.0458, 0.7041], ["O", 0.4062, 0.8202, 0.5186], ["Al", 0.1586, 0.7341, 0.2548], ["Al", 0.7795, 0.968, 0.3994], ["O", 0.5912, 0.9415, 0.6957], ["O", 0.5783, 0.5422, 0.5544], ["O", 0.3514, 0.2389, 0.5742], ["Al", 0.433, 0.6074, 0.7727], ["O", 0.9144, 0.6799, 0.3493], ["O", 0.7291, 0.5896, 0.719], ["O", 0.8886, 0.263, 0.3878], ["O", 0.9295, 0.5102, 0.4369], ["Al", 0.4133, 0.7965, 0.3186], ["O", 0.9841, 0.668, 0.7354], ["Al", 0.7104, 0.6831, 0.5917], ["Al", 0.9916, 0.7991, 0.5271], ["O", 0.8926, 0.799, 0.474], ["Al", 0.006, 0.8421, 0.825], ["Al", 0.0224, 0.1296, 0.4849], ["O", 0.8763, 0.8531, 0.5792], ["O", 0.1655, 0.7242, 0.388], ["Al", 0.8805, 0.6392, 0.6776], ["O", 0.5247, 0.6666, 0.7135], ["O", 0.1289, 0.9373, 0.3944], ["O", 0.4091, 0.2184, 0.3271], ["O", 0.0606, 0.3591, 0.6322], ["O", 0.568, 0.8529, 0.2873], ["O", 0.706, 0.2294, 0.4737], ["Al", 0.7752, 0.1971, 0.5299], ["O", 0.009, 0.8244, 0.6645], ["Al", 0.7426, 0.098, 0.7331], ["O", 0.8361, 0.6844, 0.8203], ["Al", 0.3414, 0.3276, 0.338], ["O", 0.6503, 0.1491, 0.3142], ["O", 0.4247, 0.199, 0.7994], ["O", 0.1457, 0.4453, 0.3724], ["Al", 0.7054, 0.8885, 0.6744], ["Al", 0.9572, 0.1692, 0.6467], ["Al", 0.5397, 0.4889, 0.7069], ["O", 0.6473, 0.9457, 0.44], ["O", 0.1143, 0.7337, 0.8126], ["O", 0.7585, 0.5796, 0.626], ["O", 0.4259, 0.0834, 0.5197], ["Al", 0.1513, 0.6531, 0.7585], ["O", 0.4888, 0.4767, 0.371], ["O", 0.7497, 0.3987, 0.7836], ["Al", 0.2109, 0.8781, 0.3535], ["O", 0.8071, 0.3355, 0.5674], ["O", 0.4202, 0.9736, 0.6191], ["O", 0.1221, 0.2056, 0.7708], ["O", 0.8334, 0.8192, 0.2739], ["O", 0.0892, 0.8882, 0.8822], ["Al", 0.7278, 0.7611, 0.8402], ["Al", 0.9404, 0.7565, 0.2924], ["O", 0.2712, 0.39, 0.294], ["O", 0.2516, 0.8074, 0.7199], ["O", 0.1759, 0.1076, 0.4845], ["O", 0.1305, 0.9414, 0.5658], ["Al", 0.9501, 0.0338, 0.774], ["O", 0.9503, 0.0804, 0.425], ["O", 0.0655, 0.9437, 0.7674], ["H", 0.611, 0.0578, 0.2973], ["H", 0.9242, 0.6151, 0.2134], ["H", 0.978, 0.2995, 0.2556], ["H", 0.3271, 0.7817, 0.1927], ["H", 0.0854, 0.9617, 0.9003], ["H", 0.7872, 0.7246, 0.9169], ["H", 0.9882, 0.3419, 0.8816], ["H", 0.1673, 0.7483, 0.8427]]}, "structure_after_r2scan": {"lattice_angstrom": [[10.97, 0.0, 0.0], [-5.485, 9.5, 0.0], [0.0, 0.0, 26.909]], "sites_fractional": [["W", 0.2924, 0.6724, 0.0783], ["S", 0.9591, 0.3398, 0.0208], ["S", 0.9587, 0.3385, 0.1375], ["W", 0.4588, 0.0063, 0.0784], ["S", 0.1249, 0.6725, 0.0204], ["S", 0.128, 0.6739, 0.1373], ["W", 0.2926, 0.173, 0.0786], ["S", 0.9593, 0.8399, 0.0198], ["S", 0.9587, 0.8401, 0.1366], ["W", 0.4596, 0.5065, 0.0783], ["S", 0.1262, 0.1736, 0.0203], ["S", 0.1257, 0.1726, 0.1371], ["W", 0.6267, 0.8391, 0.0781], ["S", 0.292, 0.5056, 0.0201], ["S", 0.2933, 0.5067, 0.1369], ["W", 0.6248, 0.3381, 0.0784], ["S", 0.2919, 0.006, 0.0202], ["S", 0.2921, 0.0064, 0.137], ["W", 0.7921, 0.6734, 0.0781], ["S", 0.4591, 0.3393, 0.02], ["S", 0.4592, 0.3399, 0.1368], ["W", 0.9593, 0.0065, 0.0783], ["S", 0.6258, 0.6726, 0.0195], ["S", 0.626, 0.6728, 0.1367], ["W", 0.792, 0.1722, 0.0788], ["S", 0.4591, 0.8394, 0.02], ["S", 0.4602, 0.8391, 0.1359], ["W", 0.9594, 0.5061, 0.0791], ["S", 0.6258, 0.1722, 0.0201], ["S", 0.625, 0.1718, 0.1371], ["W", 0.1257, 0.8398, 0.0787], ["S", 0.7928, 0.5057, 0.0204], ["S", 0.7905, 0.5056, 0.1363], ["W", 0.1259, 0.3395, 0.0789], ["S", 0.7928, 0.0065, 0.0199], ["S", 0.7926, 0.0054, 0.1368], ["O", 0.6791, 0.7977, 0.3608], ["O", 0.5308, 0.6852, 0.8125], ["O", 0.3574, 0.4203, 0.7526], ["O", 0.6976, 0.7641, 0.902], ["O", 0.2866, 0.6464, 0.6266], ["O", 0.1732, 0.6064, 0.28], ["O", 0.6443, 0.8037, 0.5211], ["Al", 0.2125, 0.6173, 0.3853], ["Al", 0.5329, 0.8214, 0.4766], ["O", 0.96, 0.6614, 0.2363], ["Al", 0.8064, 0.1986, 0.3216], ["O", 0.6358, 0.3151, 0.3779], ["Al", 0.7823, 0.5725, 0.7662], ["Al", 0.5055, 0.2137, 0.4654], ["Al", 0.2489, 0.0975, 0.5329], ["Hf", 0.0361, 0.3485, 0.7808], ["O", 0.093, 0.7811, 0.4806], ["O", 0.4213, 0.4785, 0.6391], ["O", 0.5326, 0.3879, 0.461], ["O", 0.8435, 0.1714, 0.7737], ["Al", 0.719, 0.872, 0.2985], ["O", 0.0799, 0.3193, 0.4611], ["Al", 0.1819, 0.4709, 0.4948], ["O", 0.1182, 0.5633, 0.5342], ["O", 0.8335, 0.2279, 0.6777], ["O", 0.3874, 0.1371, 0.4135], ["Al", 0.4816, 0.1531, 0.3481], ["O", 0.3305, 0.8467, 0.2432], ["Al", 0.4281, 0.6431, 0.6505], ["O", 0.8046, 0.0416, 0.3294], ["O", 0.0104, 0.47, 0.7278], ["O", 0.9068, 0.5296, 0.6387], ["Al", 0.7513, 0.9645, 0.5539], ["Al", 0.0063, 0.9506, 0.6113], ["O", 0.7786, 0.0307, 0.6148], ["Hf", 0.3966, 0.9741, 0.6831], ["O", 0.1208, 0.8529, 0.2876], ["O", 0.8066, 0.9818, 0.7119], ["O", 0.8321, 0.6234, 0.5311], ["Al", 0.5116, 0.6602, 0.379], ["Hf", 0.6639, 0.6257, 0.4812], ["O", 0.2621, 0.4501, 0.5486], ["O", 0.222, 0.5742, 0.7792], ["O", 0.3827, 0.9591, 0.3366], ["O", 0.1899, 0.2398, 0.3806], ["O", 0.3816, 0.7003, 0.3551], ["Al", 0.0442, 0.2749, 0.3954], ["Al", 0.0925, 0.8694, 0.7119], ["Hf", 0.2753, 0.2017, 0.7433], ["O", 0.513, 0.6632, 0.4453], ["Al", 0.575, 0.4319, 0.396], ["O", 0.0156, 0.3704, 0.8516], ["Al", 0.9406, 0.4101, 0.6688], ["O", 0.6004, 0.7577, 0.6246], ["O", 0.8769, 0.1266, 0.5212], ["O", 0.6242, 0.0323, 0.5408], ["O", 0.0482, 0.1143, 0.6325], ["O", 0.8503, 0.927, 0.8178], ["O", 0.7164, 0.5933, 0.4133], ["Al", 0.2003, 0.7136, 0.4933], ["O", 0.9481, 0.308, 0.279], ["O", 0.4733, 0.3104, 0.7066], ["Al", 0.7863, 0.3458, 0.415], ["Al", 0.1354, 0.4407, 0.2966], ["Al", 0.3939, 0.4161, 0.5765], ["Al", 0.446, 0.9769, 0.5497], ["Al", 0.5509, 0.2652, 0.7581], ["Hf", 0.9441, 0.7033, 0.4106], ["Al", 0.1718, 0.5123, 0.5899], ["O", 0.2339, 0.6071, 0.4501], ["O", 0.5628, 0.1262, 0.7309], ["Al", 0.8075, 0.503, 0.581], ["Al", 0.2082, 0.1065, 0.4137], ["O", 0.25, 0.04, 0.6951], ["O", 0.3838, 0.8249, 0.5083], ["Al", 0.1419, 0.7286, 0.2525], ["Al", 0.7627, 0.9669, 0.3933], ["O", 0.565, 0.9417, 0.6878], ["O", 0.5529, 0.5458, 0.5469], ["O", 0.3277, 0.2427, 0.5679], ["Al", 0.3945, 0.5948, 0.7718], ["O", 0.8925, 0.6829, 0.3407], ["O", 0.6917, 0.5855, 0.7122], ["O", 0.8675, 0.2674, 0.3805], ["O", 0.9123, 0.5142, 0.4289], ["Al", 0.4104, 0.8246, 0.3031], ["O", 0.9491, 0.6681, 0.7294], ["Al", 0.681, 0.6918, 0.5841], ["Al", 0.9695, 0.8024, 0.518], ["O", 0.8682, 0.8032, 0.4658], ["Al", 0.9732, 0.8432, 0.8172], ["Al", 0.0035, 0.1379, 0.4784], ["O", 0.8484, 0.8609, 0.5723], ["O", 0.1449, 0.7278, 0.3794], ["Al", 0.8455, 0.6407, 0.6711], ["O", 0.475, 0.6504, 0.7117], ["O", 0.1085, 0.9418, 0.387], ["O", 0.3929, 0.2254, 0.3198], ["O", 0.0377, 0.3693, 0.6233], ["O", 0.5658, 0.8615, 0.277], ["O", 0.6828, 0.2359, 0.4662], ["Al", 0.7511, 0.2044, 0.5226], ["O", 0.9787, 0.8254, 0.6574], ["Al", 0.7147, 0.1042, 0.724], ["O", 0.8034, 0.6831, 0.815], ["Al", 0.3198, 0.3291, 0.3306], ["O", 0.6339, 0.1612, 0.3062], ["O", 0.3887, 0.1835, 0.7919], ["O", 0.1258, 0.4422, 0.3631], ["Al", 0.6881, 0.906, 0.6631], ["Al", 0.9355, 0.1796, 0.6366], ["Al", 0.4989, 0.4851, 0.703], ["O", 0.6301, 0.9486, 0.4325], ["O", 0.082, 0.7345, 0.8068], ["O", 0.7321, 0.5888, 0.6176], ["O", 0.4022, 0.0881, 0.5128], ["Al", 0.1183, 0.6507, 0.7537], ["O", 0.4655, 0.4823, 0.363], ["O", 0.7117, 0.3971, 0.7771], ["Al", 0.1972, 0.8865, 0.3477], ["O", 0.7779, 0.3413, 0.5603], ["O", 0.3938, 0.9706, 0.6105], ["O", 0.0877, 0.2025, 0.7628], ["O", 0.8293, 0.8351, 0.2657], ["O", 0.0592, 0.9015, 0.8739], ["Al", 0.6971, 0.7608, 0.8373], ["Al", 0.9293, 0.7659, 0.2849], ["O", 0.243, 0.3755, 0.2843], ["O", 0.2206, 0.8019, 0.7138], ["O", 0.1535, 0.111, 0.4783], ["O", 0.1039, 0.9416, 0.5584], ["Al", 0.918, 0.0345, 0.7655], ["O", 0.9323, 0.0852, 0.4185], ["O", 0.0407, 0.9467, 0.7597], ["H", 0.5938, 0.0813, 0.2836], ["H", 0.8935, 0.5898, 0.2139], ["H", 0.9451, 0.2662, 0.2466], ["H", 0.3775, 0.8326, 0.215], ["H", 0.0616, 0.9819, 0.8888], ["H", 0.7907, 0.8043, 0.916], ["H", 0.9283, 0.2972, 0.8662], ["H", 0.1356, 0.7512, 0.837]]}, "definitions": "The barrier for holes is the channel's valence edge less the insulator's, and that for electrons is the insulator's conduction edge less the channel's. By our own rule, the glass's valence edge passes over one filled level for every 20 anions, which in oxides usually puts it 0.2 to 0.7 eV under the highest, and with nitrogen can put it further. Its conduction edge passes over up to as many empty levels that are spread over fewer than ten atoms.", "run_times": ["r²SCAN and HSE06 on the channel in our DFT code, 2 runs (3 to 12 atoms): 22 to 28 s each on 16 vCPUs (AMD EPYC, Intel Xeon).", "melt, quench and vibrations of the glass with PET-MAD, 6 runs (120 atoms): 1,011 to 3,952 s each on 4 vCPUs (AMD EPYC, Intel Xeon).", "r²SCAN relaxation of the glass in our DFT code, 6 runs (120 atoms): 106 to 282 s each on 16 vCPUs (AMD EPYC, Intel Xeon).", "levels of the glass in our DFT code, once with HSE06 and twice with dielectric-dependent PBE0, 6 runs (120 atoms): 231 to 403 s each on 16 vCPUs (AMD EPYC, Intel Xeon).", "melt and quench of the film with PET-MAD, 16 runs (142 atoms): 1,057 to 2,315 s each on 4 vCPUs (AMD EPYC, Intel Xeon).", "relaxation of the sheet on the film with PET-MAD and D3, 16 runs (178 atoms): 296 to 749 s each on 4 vCPUs (AMD EPYC, Intel Xeon).", "r²SCAN+rVV10 relaxation of the stack in our DFT code, 16 runs (178 atoms): 71 to 181 s each on 16 vCPUs (AMD EPYC, Intel Xeon)."]}